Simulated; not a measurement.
{"formula": "Ca3Ni4In7", "space_group": "C2/m", "property": "relaxed structure and formation energy", "method": {"name": "r²SCAN", "program": "dft", "known_error": "On alloys and other crystals with few anions or none in our tests, it missed measured formation enthalpies by 0.05 eV per atom and volumes by 1.5% on average. Its competing phases and elements may have used any of our builds. Put on one zero, their energies agreed within 0.13 meV per atom in nine of ten, but about one magnetic run in fifty ended in another state."}, "notes": ["A learned potential took the relaxation's first steps, and DFT finished it. No distortion of lower symmetry was looked for, except any that an order of spins or orbitals brings, so the crystal may be unstable against one.", "The hull is built from a list of measured and predicted phases of these elements, in the same method. Most of those were relaxed by a learned potential and then loosely by DFT, which in a few left the potential's cell as it was.", "In our tests the cohesive energies of 22 transition metals missed by 0.4 eV per atom on average, and a compound carries its elements' errors in proportion.", "The states at the Fermi level are averaged over about 0.1 eV.", "A label such as Ca1 counts that element's sites, in the structure's order.", "The formation energy is relative to fcc Ca, ferromagnetic fcc Ni and tetragonal In.", "Our list of phases has no other structure of this formula, so none was compared."], "structure": {"cell": {"a": 16.207, "b": 4.38, "c": 9.756, "beta": 122.93}, "sites": [["Ca", "2a", 0, 0, 0], ["Ca", "4i", 0.3108, 0, 0.3019], ["Ni", "4i", 0.1164, 0, 0.8299], ["Ni", "4i", 0.3328, 0, 0.7158], ["In", "2c", 0, 0, 0.5], ["In", "4i", 0.163, 0, 0.4214], ["In", "4i", 0.3142, 0, 0.9669], ["In", "4i", 0.4967, 0, 0.7253]], "relaxed_in": "r²SCAN", "before_relaxation": {"source": "a calculated one from the Alexandria database", "space_group": "C2/m", "cell": {"a": 16.414, "b": 4.43, "c": 9.836, "beta": 122.9}, "sites": [["Ca", "2a", 0, 0, 0], ["Ca", "4i", 0.3113, 0, 0.3018], ["Ni", "4i", 0.1168, 0, 0.8314], ["Ni", "4i", 0.333, 0, 0.7167], ["In", "2c", 0, 0, 0.5], ["In", "4i", 0.1638, 0, 0.4214], ["In", "4i", 0.314, 0, 0.9661], ["In", "4i", 0.4966, 0, 0.7255]]}}, "values": {"formation_energy_eV_per_atom": -0.333, "energy_above_hull_meV_per_atom": 80, "cohesive_energy_eV_per_atom": 3.31, "band_gap_eV": 0.0, "states_at_fermi_level_per_eV_per_atom": 0.48, "unenhanced_sommerfeld_coefficient_mJ_per_K2_per_mol_of_atoms": 1.14, "density_g_per_cm3": 6.62, "volume_Å3_per_atom": 20.76, "magnetic_order": "none", "dimensions_of_bonding": 3, "is_polar": false, "nearest_neighbours_Å": {"Ni–In": 2.59, "Ca–Ni": 3.08}, "neighbours": {"Ca1": "6 Ni (2 at 3.12 and 4 at 3.41 Å) and 10 In (4 at 3.44, 2 at 3.47 and 4 at 3.59 Å)", "Ca2": "4 Ni (2 at 3.08 and 2 at 3.13 Å) and 10 In at 3.16 to 3.55 Å", "Ni1": "6 In at 2.71 to 2.75 Å and 3 Ca (2 at 3.08 and 1 at 3.12 Å)", "Ni2": "5 In at 2.59 to 2.69 Å and 4 Ca (2 at 3.13 and 2 at 3.41 Å)", "In1": "2 Ni at 2.71 Å (180° apart), 6 In at 3.12 Å and 4 Ca at 3.39 Å [cuboctahedron]", "In2": "3 Ni (2 at 2.59 and 1 at 2.69 Å), 5 In (2 at 3.08, 1 at 3.12 and 2 at 3.23 Å) and 4 Ca (1 at 3.18, 2 at 3.32 and 1 at 3.47 Å)", "In3": "4 Ni (1 at 2.63, 1 at 2.72 and 2 at 2.75 Å), 1 In at 2.90 Å and 5 Ca (2 at 3.16, 1 at 3.30 and 2 at 3.59 Å) [2 more In at 3.32 Å]", "In4": "3 Ni (1 at 2.61 and 2 at 2.73 Å), 5 In (1 at 2.90, 2 at 3.08 and 2 at 3.12 Å) and 4 Ca (1 at 3.27, 2 at 3.44 and 1 at 3.55 Å)"}, "lowest_mixture_of_other_formulas": [{"formula": "CaIn2", "space_group": "P6_3/mmc", "share_of_atoms": 0.643, "formation_energy_eV_per_atom": -0.594, "structure_is_from": "the Materials Project"}, {"formula": "Ni", "share_of_atoms": 0.214}, {"formula": "NiIn", "space_group": "P6/mmm", "share_of_atoms": 0.143, "formation_energy_eV_per_atom": -0.222, "structure_is_from": "the Materials Project"}], "energy_above_that_mixture_meV_per_atom": 80}, "notes_on_the_results": {"notes": ["No lower state came from starting with parallel or opposed spins."]}, "run_times": {"relaxation_and_ground_state": ["The learned potential PET-OMat, first guess at the structure, which DFT may not use (14 atoms): 13 s on 4 vCPUs (AMD EPYC).", "r²SCAN single point, 2 runs (14 atoms): 24 s (120 k-points, light settings) and 27 s (40 k-points, spin-polarised) on 4 vCPUs (Intel Xeon).", "r²SCAN single point, 11 runs: from 7 s (14 atoms, 144 k-points, light settings) to 44 s (28 atoms, 80 k-points, spin-polarised, light settings) on 16 vCPUs, summing to 3.9 min.", "r²SCAN relaxation (14 atoms, 135 k-points, 5 steps): 26 s on 16 vCPUs (Intel Xeon).", "r²SCAN single point with band energies (14 atoms, 160 k-points, bands at 225 k-points): 26 s on 16 vCPUs (Intel Xeon).", "Together these used 81 vCPU-minutes."]}}